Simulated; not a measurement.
{"formula": "Mg3Pd12Sb", "space_group": "P4/mmm", "property": "electric field gradients and quadrupole couplings", "method": {"name": "r²SCAN", "program": "our DFT code", "known_error": "In our tests on 74 crystals, 83 quadrupole couplings of various elements lay typically 10% from the measured ones, and within 25% four times in five, though small ones can be far off."}, "notes": ["The gradients are for atoms at rest. Vzz is the tensor's principal value of largest size. A coupling is the size of eQVzz/h, for the isotope's tabulated quadrupole moment Q (Stone, IAEA, INDC(NDS)-0833, 2021). A site's number counts its element's sites in the structure's order.", "Spin–orbit coupling is left out, which can move the gradients at and beside Sb. In our tests it moved some heavy elements' by next to nothing, and Bi's in Bi₂Se₃ by over half."], "caution": "Some of these results are doubtful; see the notes after them.", "structure": {"cell": {"a": 3.97, "c": 15.679}, "sites": [["Mg", "1a", 0, 0, 0], ["Mg", "2g", 0, 0, 0.2463], ["Pd", "1c", 0.5, 0.5, 0], ["Pd", "1d", 0.5, 0.5, 0.5], ["Pd", "2h", 0.5, 0.5, 0.2472], ["Pd", "4i", 0, 0.5, 0.1231], ["Pd", "4i", 0, 0.5, 0.3721], ["Sb", "1b", 0, 0, 0.5]], "relaxed_in": "r²SCAN", "starting_structure": "a calculated one from the Alexandria database"}, "values": {"sites": {"Mg1": {"Vzz_1e21_V_per_m2": 0.02}, "Mg2": {"Vzz_1e21_V_per_m2": 0.11, "asymmetry": 0.0, "isotope": "25Mg", "quadrupole_coupling_size_MHz": 0.531, "highest_NQR_line_MHz": 0.159}, "Pd1": {"Vzz_1e21_V_per_m2": -3.15, "asymmetry": 0.0, "isotope": "105Pd", "quadrupole_coupling_size_MHz": 50.3, "highest_NQR_line_MHz": 15.1}, "Pd2": {"Vzz_1e21_V_per_m2": -7.18, "asymmetry": 0.0, "isotope": "105Pd", "quadrupole_coupling_size_MHz": 115, "highest_NQR_line_MHz": 34.4}, "Pd3": {"Vzz_1e21_V_per_m2": -3.16, "asymmetry": 0.0, "isotope": "105Pd", "quadrupole_coupling_size_MHz": 50.5, "highest_NQR_line_MHz": 15.1}, "Pd4": {"Vzz_1e21_V_per_m2": -4.0, "asymmetry": 0.06, "isotope": "105Pd", "quadrupole_coupling_size_MHz": 63.9, "highest_NQR_line_MHz": 19.2}, "Pd5": {"Vzz_1e21_V_per_m2": -6.12, "asymmetry": 0.11, "isotope": "105Pd", "quadrupole_coupling_size_MHz": 97.6, "highest_NQR_line_MHz": 29.2}, "Sb": {"Vzz_1e21_V_per_m2": 1.06, "asymmetry": 0.0, "Vzz_axis": "along c", "isotope": "121Sb", "quadrupole_coupling_size_MHz": 13.9, "highest_NQR_line_MHz": 4.17}}}, "ground_state": {"method": "r²SCAN", "program": "our DFT code", "energy_above_hull_meV_per_atom": 12, "magnetic_order": "none"}, "notes_on_the_results": {"notes": ["By Löwdin's projections, Sb's p orbital along the axis of Vzz holds 1.04 electrons, and the two across it 1.03 each on average. These counts move charge from anions to cations, so they compare only between sites with like neighbours, and to about 0.03 electron. In our tests an imbalance of under 0.2 electron followed the gradient poorly.", "The gradient at Pd1, Pd2, Pd3, Pd4 and Pd5 is what is left of large parts that cancel. In our repeats of gradients over 0.3 × 10²¹ V/m² that passed our other checks, our DFT code's and VASP's sizes differed by over a quarter at 3 of 36 sites of Pd and 12 of 55 of Pt.", "At Mg1, Mg2, Pd1, Pd2, Pd3, Pd4 and Pd5, a coarser mesh of k-points may change the gradient by up to a quarter, or by 0.04 × 10²¹ V/m² where it is small.", "At Mg1 the asymmetry comes out as 0.00, and 25Mg's coupling and highest NQR line as 0.118 and 0.036 MHz. Only Vzz is given as a value, and it shows only that the gradient is near zero, since in a metal so small a one may be mostly the k-mesh's noise."]}, "run_times": {"this_property": ["Our DFT code, r²SCAN single point with electric field gradients (16 atoms, 768 k-points): 21 s on 16 vCPUs (Intel Xeon).", "Our DFT code, r²SCAN single point with electric field gradients (16 atoms, 392 k-points): 36 s on 4 vCPUs (AMD EPYC).", "Our DFT code, r²SCAN single point (16 atoms, 864 k-points): 42 s on 16 vCPUs (Intel Xeon).", "Together these used 19 vCPU-minutes."]}}